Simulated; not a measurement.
{"formula": "RhPd2Pt", "space_group": "P6_3/mmc", "property": "magnetic ground state among collinear orders", "method": {"name": "r²SCAN", "program": "dft", "known_error": "On metals with no moment on V to Ni or in an f shell in our tests, it told rightly whether a magnet has a net moment or is an antiferromagnet in 4 of 7, gave moments to 7 of 18 that have no magnetic order, and made weak magnets' moments several times too large. Its competing phases and elements may have used any of our builds. Put on one zero, their energies agreed within 0.13 meV per atom in nine of ten, but about one magnetic run in fifty ended in another state."}, "notes": ["The moments are spins alone, and a site's is that within a sphere whose radius is about 0.4 of its atom's shortest bond.", "The values with spin–orbit coupling rest on a further run, with no atom moved and the spins started along c. All the others leave it out.", "The magnetic orders were compared without spin–orbit coupling, which is strong on Rh, and can change which is lowest.", "r²SCAN can give a metal moments that are too large, or that the real one lacks, and can choose the wrong order."], "caution": "Some of these results are doubtful; see the notes after them.", "structure": {"cell": {"a": 2.743, "c": 18.197}, "sites": [["Rh", "2a", 0, 0, 0], ["Pd", "4f", "1/3", "2/3", 0.6213], ["Pt", "2c", "1/3", "2/3", 0.25]], "relaxed_in": "r²SCAN", "starting_structure": "a calculated one from the Alexandria database"}, "values": {"magnetic_order": "antiferromagnetic", "kind_of_order_is_decided_in_this_method": false, "net_moment_μB_per_formula_unit": 0.0, "site_moments_μB": {"Rh": [1.12, -1.12], "Pd": [0.42, -0.42]}, "with_spin_orbit": {"sizes_of_spin_moments_μB": {"Rh": 1.03, "Pd": 0.39}}, "without_it_on_the_same_k_points": {"sizes_of_spin_moments_μB": {"Rh": 1.1, "Pd": 0.43}}, "list_of_orders": [{"order": "the ground state's order (spins opposed in all of the Pd–Pd pairs at 4.67 Å and none at 4.69 Å)", "energy_meV_per_magnetic_atom": -0.9}, {"order": "parallel spins", "energy_meV_per_magnetic_atom": 0}, {"order": "no moments", "energy_meV_per_magnetic_atom": 44}]}, "ground_state": {"method": "r²SCAN", "program": "dft", "energy_above_hull_meV_per_atom": 47}, "notes_on_the_results": {"notes": ["By their coarse meshes of k-points, the list's energies can be several meV off.", "The magnetic order is undecided, since the lowest states are too close to rank with confidence. One of them has a net moment of 2.2 μB per formula unit, and the values are for another. Spins are parallel out to 8.23 Å, and opposed in all of the Rh–Rh pairs at 9.10 Å and in 2/3 at 9.50 Å. The spins form alternating (001) layers, 9.1 Å apart.", "This is the lowest state found from 19 collinear starts. The list's distances and energies, per Rh, are from rougher runs with fewer k-points, on the structure relaxed from parallel spins. With the two compared states relaxed and with the full k-points, this state lies 2.3 meV per Rh below parallel spins."]}}